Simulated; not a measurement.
{"material": "monolayer WSe₂ on Cr(100)", "family": "contacts to monolayer semiconductors", "design": {"channel": "WSe2", "contact": "Cr", "face": "(100)"}, "system": "monolayer WSe₂ on Cr(100)", "channel": "WSe₂", "contact": "Cr", "contact_structure": "bcc", "contact_face": "(100)", "method": "One unstrained sheet on a slab of the contact, relaxed in r²SCAN+rVV10 by our DFT code, with 0.1 eV of Gaussian smearing, from a structure that the learned potential PET-MAD had chosen and relaxed. The free sheet's HSE06 band edges, with spin–orbit shifts from r²SCAN in VASP, are placed by the electrostatic potential at the sheet's innermost atoms. The values are the cells' weighted mean.", "check_against_measurements": {"summary": "Against published spectra of 18 monolayers on clean conductors (such as those of Bruix et al.), hole barriers were 0.20 eV off (root mean square, and 0.64 at worst), and the change from one channel to another 0.13 eV off, while three monolayer transistors' electron barriers (Xing et al. and Liu et al.) were 0.16 to 0.63 eV under the calculated ones. The change from one contact to another is much less sure: in those spectra it was 0.23 eV off, no better than predicting no change (0.20), and in devices, mostly of thicker flakes that were calculated as one sheet, it was 0.34 eV off against 0.42, a gain that rests on one laboratory's series, with only 5 of 14 large calculated changes measured at half their size or more. One more measured contact gave no result, as its relaxation didn't settle. A later comparison, with one spectrum each of MoSSe, WSSe, PtTe₂, phosphorene, arsenene and PbI₂ (such as that of Sakano et al.), was worse: their hole barriers were 0.38 eV off (0.73 for phosphorene), and a change of channel 0.41 eV, against 0.73 for predicting none. Beyond those, only the dichalcogenides of Mo and W, PtSe₂, InSe and GaSe were compared. The other properties, the metallic compounds and most of the other contacts weren't.", "properties": {"electron barrier": {"bar": "missed, with an error of 0.23 eV in a change of contact in spectra, against 0.20 for predicting no change, though it met the bar in devices and, over all the spectra, for a change of channel", "least_change_taken_as_resolved": "0.45 eV"}, "hole barrier": {"bar": "missed, with an error of 0.23 eV in a change of contact in spectra, against 0.20 for predicting no change, though it met the bar in devices and, over all the spectra, for a change of channel", "least_change_taken_as_resolved": "0.45 eV"}}, "failed": {"a barrier's change between two contacts, against spectra": "an error in a change of 0.23 eV, against a bar of 0.40 and 0.20 for predicting no change, though it beat that against devices"}}, "limits": "This is an ideal, clean and static contact to an undoped sheet, unlike a metal that is evaporated straight onto one. The free sheet's edges are moved rigidly, which leaves out the contact's screening of the gap and the mixing of their states. Barriers read from transistors can be far lower. Only Fe, Co and Ni have spin, and no charge density wave is looked for. The sheet can shift one thin slab's work function by up to about 0.3 eV.", "caution": "Some of these results are doubtful; see the notes after them.", "definitions": "The electron barrier is the sheet's conduction edge less the Fermi level, and the hole barrier the Fermi level less its valence edge. The spacing is between the two facing planes of atoms. The work of separation parts the two without letting either relax.", "free_sheet": {"lattice_A": [3.299, 3.299], "ionisation_energy_eV": 5.229, "electron_affinity_eV": 3.48}, "values": {"electron_barrier_eV": 0.662, "hole_barrier_eV": 1.087, "work_function_of_slab_underside_eV": 4.171, "vacuum_level_change_on_adding_sheet_eV": -0.062, "rigid_work_of_separation_J_per_m2": 1.695, "spacing_between_outer_planes_A": 2.385}, "cells": [{"contact_thickness": "6 planes", "contact_strains": [0.012, -0.0262], "area_A2": 47.12, "weight": 0.5, "values": {"electron_barrier_eV": 0.647, "hole_barrier_eV": 1.103, "work_function_of_slab_underside_eV": 4.14, "vacuum_level_change_on_adding_sheet_eV": -0.047, "rigid_work_of_separation_J_per_m2": 1.702, "spacing_between_outer_planes_A": 2.384}, "largest_force_eV_per_A": 0.03, "structure_from_learned_potential": {"cell_A": [[0.0, 5.714, 0.0], [-8.247, -2.857, 0.0], [0.0, 0.0, 26.583]], "symbols": ["W", "Se", "Se", "W", "Se", "Se", "W", "Se", "Se", "W", "Se", "Se", "W", "Se", "Se", "Cr", "Cr", "Cr", "Cr", "Cr", "Cr", "Cr", "Cr", "Cr", "Cr", "Cr", "Cr", "Cr", "Cr", "Cr", "Cr", "Cr", "Cr", "Cr", "Cr", "Cr", "Cr", "Cr", "Cr", "Cr", "Cr", "Cr", "Cr", "Cr", "Cr", "Cr", "Cr", "Cr", "Cr", "Cr", "Cr"], "positions_A": [[-12.614, 0.958, 17.918], [-12.618, 2.87, 19.564], [-12.616, 2.823, 16.185], [-9.324, 0.96, 17.918], [-9.318, 2.871, 19.567], [-9.317, 2.828, 16.192], [-10.968, 3.812, 17.897], [-10.968, 5.704, 19.583], [-10.968, 5.725, 16.265], [-6.024, 0.961, 17.898], [-6.024, 2.858, 19.574], [-6.011, 2.86, 16.236], [-7.666, 3.818, 17.902], [-7.664, 5.718, 19.573], [-7.681, 5.714, 16.232], [-0.105, -0.016, 13.863], [-2.768, 0.015, 13.965], [-5.421, -0.014, 13.868], [0.065, 2.848, 13.827], [-2.748, 2.863, 13.826], [-5.564, 2.852, 13.826], [-1.369, 4.284, 12.611], [-4.124, -1.429, 12.614], [-6.874, -1.433, 12.606], [-1.372, 1.433, 12.61], [-4.122, 1.433, 12.61], [-6.869, 1.425, 12.604], [-2.749, 2.857, 11.072], [-5.498, 2.857, 11.072], [0.0, 0.0, 11.072], [-2.749, 0.0, 11.072], [-5.498, 0.0, 11.072], [0.0, 2.857, 11.072], [-4.124, 1.428, 9.74], [-6.872, 1.428, 9.74], [-1.374, 4.285, 9.74], [-4.124, -1.428, 9.74], [-6.872, -1.428, 9.74], [-1.374, 1.428, 9.74], [-5.498, 0.0, 8.175], [0.0, 2.857, 8.175], [-2.749, 2.857, 8.175], [-5.498, 2.857, 8.175], [0.0, 0.0, 8.175], [-2.749, 0.0, 8.175], [-6.872, -1.428, 7.0], [-1.374, 1.428, 7.0], [-4.124, 1.428, 7.0], [-6.872, 1.428, 7.0], [-1.374, 4.285, 7.0], [-4.124, -1.428, 7.0]]}, "structure_after_dft": {"cell_A": [[0.0, 5.714, 0.0], [-8.247, -2.857, 0.0], [0.0, 0.0, 26.583]], "symbols": ["W", "Se", "Se", "W", "Se", "Se", "W", "Se", "Se", "W", "Se", "Se", "W", "Se", "Se", "Cr", "Cr", "Cr", "Cr", "Cr", "Cr", "Cr", "Cr", "Cr", "Cr", "Cr", "Cr", "Cr", "Cr", "Cr", "Cr", "Cr", "Cr", "Cr", "Cr", "Cr", "Cr", "Cr", "Cr", "Cr", "Cr", "Cr", "Cr", "Cr", "Cr", "Cr", "Cr", "Cr", "Cr", "Cr", "Cr"], "positions_A": [[-12.477, 0.903, 17.981], [-12.48, 2.837, 19.61], [-12.487, 2.796, 16.256], [-9.201, 0.927, 17.981], [-9.189, 2.844, 19.625], [-9.168, 2.819, 16.278], [-10.829, 3.813, 17.952], [-10.83, 5.681, 19.647], [-10.827, 5.703, 16.278], [-5.89, 0.953, 17.963], [-5.887, 2.83, 19.646], [-5.883, 2.838, 16.28], [-7.516, 3.79, 17.977], [-7.528, 5.699, 19.632], [-7.547, 5.685, 16.284], [-0.315, -0.011, 13.887], [-2.948, 0.005, 13.983], [-5.224, -0.016, 13.942], [0.24, 2.849, 13.868], [-2.651, 2.856, 13.829], [-5.645, 2.852, 13.837], [-1.374, 4.264, 12.553], [-4.121, -1.461, 12.559], [-6.88, -1.443, 12.561], [-1.374, 1.46, 12.557], [-4.121, 1.468, 12.559], [-6.877, 1.446, 12.562], [-2.749, 2.857, 11.073], [-5.498, 2.857, 11.073], [0.0, 0.0, 11.073], [-2.749, 0.0, 11.073], [-5.498, 0.0, 11.073], [0.0, 2.857, 11.073], [-4.124, 1.428, 9.723], [-6.872, 1.428, 9.723], [-1.374, 4.285, 9.723], [-4.124, -1.428, 9.723], [-6.872, -1.428, 9.723], [-1.374, 1.428, 9.723], [-5.498, 0.0, 8.226], [0.0, 2.857, 8.226], [-2.749, 2.857, 8.226], [-5.498, 2.857, 8.226], [0.0, 0.0, 8.226], [-2.749, 0.0, 8.226], [-6.872, -1.428, 6.977], [-1.374, 1.428, 6.977], [-4.124, 1.428, 6.977], [-6.872, 1.428, 6.977], [-1.374, 4.285, 6.977], [-4.124, -1.428, 6.977]]}}, {"contact_thickness": "7 planes", "contact_strains": [0.012, -0.0262], "area_A2": 47.12, "weight": 0.5, "values": {"electron_barrier_eV": 0.678, "hole_barrier_eV": 1.071, "work_function_of_slab_underside_eV": 4.201, "vacuum_level_change_on_adding_sheet_eV": -0.077, "rigid_work_of_separation_J_per_m2": 1.688, "spacing_between_outer_planes_A": 2.386}, "largest_force_eV_per_A": 0.034, "structure_from_learned_potential": {"cell_A": [[0.0, 5.714, 0.0], [-8.247, -2.857, 0.0], [0.0, 0.0, 28.026]], "symbols": ["W", "Se", "Se", "W", "Se", "Se", "W", "Se", "Se", "W", "Se", "Se", "W", "Se", "Se", "Cr", "Cr", "Cr", "Cr", "Cr", "Cr", "Cr", "Cr", "Cr", "Cr", "Cr", "Cr", "Cr", "Cr", "Cr", "Cr", "Cr", "Cr", "Cr", "Cr", "Cr", "Cr", "Cr", "Cr", "Cr", "Cr", "Cr", "Cr", "Cr", "Cr", "Cr", "Cr", "Cr", "Cr", "Cr", "Cr", "Cr", "Cr", "Cr", "Cr", "Cr", "Cr"], "positions_A": [[-12.611, 0.954, 19.359], [-12.615, 2.869, 21.006], [-12.615, 2.821, 17.63], [-9.322, 0.956, 19.359], [-9.316, 2.87, 21.008], [-9.313, 2.826, 17.637], [-10.966, 3.814, 19.339], [-10.965, 5.703, 21.026], [-10.966, 5.724, 17.7], [-6.022, 0.961, 19.34], [-6.021, 2.857, 21.016], [-6.008, 2.859, 17.677], [-7.662, 3.818, 19.344], [-7.662, 5.717, 21.015], [-7.678, 5.713, 17.672], [-0.134, -0.023, 15.306], [-2.766, 0.019, 15.43], [-5.395, -0.019, 15.312], [0.078, 2.848, 15.268], [-2.746, 2.864, 15.267], [-5.572, 2.852, 15.267], [-1.369, 4.282, 14.031], [-4.125, -1.432, 14.036], [-6.875, -1.434, 14.03], [-1.372, 1.437, 14.03], [-4.123, 1.438, 14.031], [-6.869, 1.425, 14.028], [-2.749, 2.857, 12.534], [-5.498, 2.857, 12.534], [0.0, 0.0, 12.534], [-2.749, 0.0, 12.534], [-5.498, 0.0, 12.534], [0.0, 2.857, 12.534], [-4.124, 1.428, 11.123], [-6.872, 1.428, 11.123], [-1.374, 4.285, 11.123], [-4.124, -1.428, 11.123], [-6.872, -1.428, 11.123], [-1.374, 1.428, 11.123], [-5.498, 0.0, 9.715], [0.0, 2.857, 9.715], [-2.749, 2.857, 9.715], [-5.498, 2.857, 9.715], [0.0, 0.0, 9.715], [-2.749, 0.0, 9.715], [-6.872, -1.428, 8.187], [-1.374, 1.428, 8.187], [-4.124, 1.428, 8.187], [-6.872, 1.428, 8.187], [-1.374, 4.285, 8.187], [-4.124, -1.428, 8.187], [-8.247, -2.857, 7.0], [-2.749, 0.0, 7.0], [-5.498, 0.0, 7.0], [-8.247, 0.0, 7.0], [-2.749, 2.857, 7.0], [-5.498, 2.857, 7.0]]}, "structure_after_dft": {"cell_A": [[0.0, 5.714, 0.0], [-8.247, -2.857, 0.0], [0.0, 0.0, 28.026]], "symbols": ["W", "Se", "Se", "W", "Se", "Se", "W", "Se", "Se", "W", "Se", "Se", "W", "Se", "Se", "Cr", "Cr", "Cr", "Cr", "Cr", "Cr", "Cr", "Cr", "Cr", "Cr", "Cr", "Cr", "Cr", "Cr", "Cr", "Cr", "Cr", "Cr", "Cr", "Cr", "Cr", "Cr", "Cr", "Cr", "Cr", "Cr", "Cr", "Cr", "Cr", "Cr", "Cr", "Cr", "Cr", "Cr", "Cr", "Cr", "Cr", "Cr", "Cr", "Cr", "Cr", "Cr"], "positions_A": [[-12.503, 0.914, 19.398], [-12.505, 2.844, 21.029], [-12.52, 2.803, 17.678], [-9.224, 0.933, 19.4], [-9.216, 2.85, 21.044], [-9.189, 2.82, 17.692], [-10.854, 3.812, 19.366], [-10.859, 5.684, 21.06], [-10.851, 5.71, 17.695], [-5.919, 0.954, 19.383], [-5.912, 2.837, 21.062], [-5.906, 2.842, 17.698], [-7.544, 3.796, 19.395], [-7.555, 5.703, 21.053], [-7.576, 5.69, 17.702], [-0.291, -0.013, 15.309], [-2.936, 0.012, 15.385], [-5.223, -0.032, 15.346], [0.221, 2.855, 15.288], [-2.647, 2.858, 15.255], [-5.664, 2.852, 15.262], [-1.376, 4.269, 13.961], [-4.12, -1.459, 13.958], [-6.877, -1.439, 13.968], [-1.376, 1.449, 13.966], [-4.124, 1.457, 13.962], [-6.878, 1.438, 13.969], [-2.749, 2.857, 12.513], [-5.498, 2.857, 12.513], [0.0, 0.0, 12.513], [-2.749, 0.0, 12.513], [-5.498, 0.0, 12.513], [0.0, 2.857, 12.513], [-4.124, 1.428, 11.103], [-6.872, 1.428, 11.103], [-1.374, 4.285, 11.103], [-4.124, -1.428, 11.103], [-6.872, -1.428, 11.103], [-1.374, 1.428, 11.103], [-5.498, 0.0, 9.708], [0.0, 2.857, 9.708], [-2.749, 2.857, 9.708], [-5.498, 2.857, 9.708], [0.0, 0.0, 9.708], [-2.749, 0.0, 9.708], [-6.872, -1.428, 8.237], [-1.374, 1.428, 8.237], [-4.124, 1.428, 8.237], [-6.872, 1.428, 8.237], [-1.374, 4.285, 8.237], [-4.124, -1.428, 8.237], [-8.247, -2.857, 6.975], [-2.749, 0.0, 6.975], [-5.498, 0.0, 6.975], [-8.247, 0.0, 6.975], [-2.749, 2.857, 6.975], [-5.498, 2.857, 6.975]]}}], "notes_on_the_results": {"notes": ["the sheet is chemically bound, by over 1 J/m², so mixed states may lie in its gap, and the barriers only say where the free sheet's edges would lie"]}, "run_times": ["starting structure from the learned potential PET-MAD, 2 runs (51 to 57 atoms): 22 to 35 s each on 16 vCPUs (AMD EPYC, Intel Xeon).", "r²SCAN+rVV10 relaxation in our DFT code, 2 runs (51 to 57 atoms): 706 to 758 s each on 16 vCPUs (AMD EPYC).", "r²SCAN+rVV10 single point in our DFT code, 2 runs (51 to 57 atoms): 310 to 400 s each on 16 vCPUs (AMD EPYC, Intel Xeon).", "r²SCAN+rVV10 single points on the whole and its two parts in our DFT code, 2 runs (51 to 57 atoms): 113 to 140 s each on 16 vCPUs (AMD EPYC)."]}